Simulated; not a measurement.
{"formula": "Tl2MnAcCl8", "space_group": "P-1", "property": "relaxed structure and formation energy", "method": {"name": "r²SCAN+U+rVV10 (U = 1.7 eV on Mn)", "program": "our DFT code", "known_error": "On oxides and halides with a U in our tests, it missed measured formation enthalpies by 0.03 eV per atom and volumes by 2% on average."}, "notes": ["A learned potential took the relaxation's first steps, and DFT finished it. No distortion of lower symmetry was looked for, except any that an order of spins or orbitals brings, so the crystal may be unstable against one.", "The values with spin–orbit coupling rest on a further run, with no atom moved and the spins started along c. All the others leave it out. In our tests on six compounds, our DFT code and VASP differed by 0.01 eV per atom on average in the coupling's effect on the formation energy.", "The hull is built from a list of measured and predicted phases of these elements, in the same method. Most of those were relaxed by a learned potential and then loosely by DFT, which in a few left the potential's cell as it was.", "The energies of the metals with a U, and of O₂, F₂ and Cl₂, each have a shift that is fitted to measured formation enthalpies.", "A label such as Cl1 counts that element's sites, in the structure's order.", "The formation energy is relative to hcp Tl, Mn's fitted energy, fcc Ac and Cl₂'s fitted energy.", "Our list of phases has no other structure of this formula, so none was compared.", "Actinium has no stable isotope, so this crystal is radioactive.", "Its gap is called direct or indirect in the zone of the magnetic cell, which is twice as large as the crystal's primitive cell and folds its bands.", "In our tests on five chlorides and bromides, the gap in r²SCAN with a U was up to 1.5 eV too narrow.", "r²SCAN+U+rVV10 can choose the wrong magnetic order, or give one to a crystal that really has none."], "caution": "Some of these results are doubtful; see the notes after them.", "values": {"formation_energy_eV_per_atom": -1.7, "energy_above_hull_meV_per_atom": 121, "band_gap_eV": 0.98, "gap_is_direct": false, "least_direct_gap_eV": 1.03, "density_g_per_cm3": 4.87, "volume_Å3_per_atom": 27.68, "magnetic_order": "antiferromagnetic", "kind_of_order_is_decided_in_this_method": false, "net_moment_μB_per_formula_unit": 0.0, "formation_energy_with_spin_orbit_eV_per_atom": -1.667, "band_gap_with_spin_orbit_eV": 0.98, "dimensions_of_bonding": 3, "is_polar": false, "nearest_neighbours_Å": {"Mn–Cl": 2.23, "Ac–Cl": 2.9, "Tl–Cl": 3.04}, "neighbours": {"Tl": "9 Cl at 3.04 to 3.64 Å [1 more Cl at 4.24 Å]", "Mn": "6 Cl (2 at 2.23, 2 at 2.42 and 2 at 2.64 Å) [MnCl₆ octahedron, uneven bonds, angles 86 to 94°]", "Ac": "6 Cl (4 at 2.90 and 2 at 3.01 Å) [AcCl₆ octahedron, angles 74 to 106°; 4 more Cl at 4.04 to 4.08 Å]", "Cl1 and Cl2": "1 Mn at 2.42 to 2.64 Å, 1 Ac at 2.90 to 3.01 Å and 2 Tl at 3.35 to 3.40 Å", "Cl3": "1 Mn at 2.23 Å and 3 Tl (1 at 3.31, 1 at 3.48 and 1 at 3.64 Å)", "Cl4": "1 Ac at 2.90 Å and 2 Tl at 3.04 and 3.09 Å"}, "shortest_distances_of_other_pairs_Å": {"Tl–Tl": 3.83}, "lowest_mixture_of_other_formulas": [{"formula": "TlMnCl3", "space_group": "Pnma", "share_of_atoms": 0.417, "formation_energy_eV_per_atom": -1.48, "structure_is_from": "the Materials Project"}, {"formula": "AcCl3", "space_group": "P6_3/m", "share_of_atoms": 0.333, "formation_energy_eV_per_atom": -2.878, "structure_is_from": "the Materials Project"}, {"formula": "Tl2Cl3", "space_group": "Pnma", "share_of_atoms": 0.139, "formation_energy_eV_per_atom": -1.08, "structure_is_from": "the Materials Project"}, {"formula": "TlCl3", "space_group": "C2/m", "share_of_atoms": 0.111, "formation_energy_eV_per_atom": -0.855, "structure_is_from": "the Materials Project"}], "energy_above_that_mixture_meV_per_atom": 121}, "structure": {"cell": {"a": 6.164, "b": 7.001, "c": 8.15, "alpha": 77.48, "beta": 79.91, "gamma": 77.46}, "sites": [["Tl", "2i", 0.4056, 0.4318, 0.8121], ["Mn", "1a", 0, 0, 0], ["Ac", "1b", 0, 0, 0.5], ["Cl", "2i", -0.0404, 0.2636, 0.7544], ["Cl", "2i", 0.094, 0.2456, 0.1697], ["Cl", "2i", 0.3562, 0.9097, 0.8909], ["Cl", "2i", 0.4495, 0.7653, 0.4967]], "relaxed_in": "r²SCAN+U+rVV10 (U = 1.7 eV on Mn)", "before_relaxation": {"source": "a calculated one from the Alexandria database", "space_group": "P-1", "cell": {"a": 6.826, "b": 7.072, "c": 8.349, "alpha": 89.42, "beta": 89.55, "gamma": 86.54}, "sites": [["Tl", "2i", 0.4909, 0.4686, 0.7724], ["Mn", "1a", 0, 0, 0], ["Ac", "1b", 0, 0, 0.5], ["Cl", "2i", 0.1159, 0.2378, 0.7576], ["Cl", "2i", 0.1285, 0.1908, 0.2004], ["Cl", "2i", 0.2894, 0.8344, 0.9826], ["Cl", "2i", 0.3548, 0.7612, 0.5106]]}}, "notes_on_the_results": {"notes": ["The lowest orders that were compared lie within 1 meV per magnetic atom of each other, so in this method the crystal would order only below about 10 K, if at all, unless other pairs of spins couple more strongly.", "The crystal's relaxation moved far from the starting structure.", "Through its 9 Cl, Tl shares a face with 1 Mn, edges with 4 Tl, 2 Mn and 2 Ac, and corners with 4 Tl and 2 Ac. Through its 6 Cl, Mn shares faces with 2 Tl, and edges with 4 Tl and 2 Ac. Through its 6 Cl, Ac shares edges with 4 Tl and 2 Mn, and corners with 4 Tl.", "The magnetic order is undecided, since the lowest states are too close to rank with confidence.", "The gap depends on the order: in r²SCAN+U+rVV10 and on the same k-points, another state, with a net moment of 4.0 μB per formula unit, has a gap that is 0.10 eV narrower.", "Occupations of the d shells' natural orbitals, out of 1 for each spin, with U = 1.7 eV on Mn: Mn, majority 1.00 × 3, 0.99, 0.62 and minority 0.25, 0.13, 0.08, 0.07, 0.03.", "The electrons with a U may settle in several states, and this is the lowest that a search found in this cell."]}, "run_times": {"relaxation_and_ground_state": ["The learned potential PET-OMat, first guess at the structure, which DFT may not use (12 atoms): 9 s on 4 vCPUs (AMD EPYC).", "Our DFT code, r²SCAN+U+rVV10 single point, 23 runs (spin-polarised): from 25 s (12 atoms, 48 k-points, light settings) to 57 s (24 atoms, 24 k-points, light settings) on 16 vCPUs (Intel Xeon), summing to 14 min.", "Our DFT code, r²SCAN+U+rVV10 search for the lowest filling of the orbitals, 2 runs (spin-polarised, light settings): 40 s (24 atoms, 4 k-points) and 50 s (12 atoms, 8 k-points) on 4 vCPUs (Intel Xeon).", "Our DFT code, r²SCAN+U+rVV10 relaxation, unconverged (12 atoms, 36 k-points, spin-polarised, 30 steps): 17 min on 16 vCPUs (Intel Xeon).", "Our DFT code, r²SCAN+U+rVV10 relaxation, 5 runs (spin-polarised): from 69 s (12 atoms, 60 k-points, 2 steps) to 3.0 min (24 atoms, 60 k-points, 2 steps) on 16 vCPUs (Intel Xeon), summing to 12 min.", "Our DFT code, r²SCAN+U+rVV10 single point with band energies, 4 runs (24 atoms, spin-polarised): from 57 s (12 k-points, bands at 13 k-points) to 2.8 min (60 k-points, bands at 87 k-points) on 16 vCPUs (Intel Xeon), summing to 7.2 min.", "Our DFT code, r²SCAN+U+rVV10+SOC single point with band energies (24 atoms, 12 k-points, bands at 13 k-points): 8.5 min on 16 vCPUs (Intel Xeon).", "Together these used 16 vCPU-hours."]}}